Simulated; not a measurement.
{"formula": "Ca2LaSb2", "space_group": "P-3m1", "property": "relaxed structure and formation energy", "method": {"name": "r²SCAN+rVV10", "program": "dft"}, "notes": ["The values with spin–orbit coupling rest on a further run, with no atom moved. All the others leave it out.", "The hull is built from a list of measured and predicted phases of these elements, in the same method. Most of those were relaxed by a learned potential and then loosely by DFT, which in a few left the potential's cell as it was.", "The states at the Fermi level are averaged over about 0.1 eV.", "The formation energy is relative to fcc Ca, double hcp La and rhombohedral Sb.", "Our list of phases has no other structure of this formula, so none was compared."], "values": {"formation_energy_eV_per_atom": -1.168, "energy_above_hull_meV_per_atom": 96, "cohesive_energy_eV_per_atom": 4.02, "band_gap_eV": 0.0, "states_at_fermi_level_per_eV_per_atom": 0.68, "unenhanced_sommerfeld_coefficient_mJ_per_K2_per_mol_of_atoms": 1.6, "density_g_per_cm3": 4.52, "volume_Å3_per_atom": 34.01, "magnetic_order": "none", "formation_energy_with_spin_orbit_eV_per_atom": -1.169, "band_gap_with_spin_orbit_eV": 0.0, "states_at_fermi_level_with_spin_orbit_per_eV_per_atom": 0.68, "dimensions_of_bonding": 3, "is_polar": false, "nearest_neighbours_Å": {"Ca–Sb": 3.07, "La–Sb": 3.38}, "neighbours": {"La": "6 Sb at 3.38 Å and 6 Ca at 4.06 Å", "Ca": "4 Sb (3 at 3.07 and 1 at 3.29 Å), 3 Ca at 3.62 Å and 3 La at 4.06 Å", "Sb": "4 Ca (3 at 3.07 and 1 at 3.29 Å) and 3 La at 3.38 Å"}, "lowest_mixture_of_other_formulas": [{"formula": "Ca5Sb3", "space_group": "Pnma", "share_of_atoms": 0.533, "formation_energy_eV_per_atom": -1.196, "structure_is_from": "the Materials Project"}, {"formula": "CaLa2Sb2", "space_group": "P4/mbm", "share_of_atoms": 0.333, "formation_energy_eV_per_atom": -1.271, "structure_is_from": "Alexandria"}, {"formula": "LaSb", "space_group": "Fm-3m", "share_of_atoms": 0.133, "formation_energy_eV_per_atom": -1.52, "structure_is_from": "the Materials Project"}], "energy_above_that_mixture_meV_per_atom": 96}, "structure": {"cell": {"a": 4.972, "c": 7.944}, "sites": [["La", "1a", 0, 0, 0], ["Ca", "2d", "1/3", "2/3", 0.3608], ["Sb", "2d", "1/3", "2/3", 0.7747]], "relaxed_in": "r²SCAN+rVV10", "before_relaxation": {"source": "a guess, made by putting other elements into a known structure and scaling its cell", "space_group": "P-3m1", "cell": {"a": 5.047, "c": 8.121}, "sites": [["La", "1a", 0, 0, 0], ["Ca", "2d", "1/3", "2/3", 0.3627], ["Sb", "2d", "1/3", "2/3", 0.7482]]}}, "notes_on_the_results": {"notes": ["DFT reaches this structure both by itself and after a learned potential has taken the relaxation's first steps. No distortion of lower symmetry was looked for, except any that an order of spins or orbitals brings, so the crystal may be unstable against one.", "No lower state came from starting with parallel or opposed spins."], "on_the_method": {"known_error": "On compounds with a large volume per atom in our tests, it missed measured formation enthalpies by 0.06 eV per atom and volumes by 1.7% on average. Its competing phases and elements may have used any of our builds. Put on one zero, their energies agreed within 0.13 meV per atom in nine of ten, but about one magnetic run in fifty ended in another state."}}, "run_times": {"relaxation_and_ground_state": ["The learned potential PET-MAD, first guess at the structure, which DFT may not use (5 atoms): 9 s on 4 vCPUs (AMD EPYC).", "r²SCAN+rVV10 single point, 7 runs (5 atoms): from 7 s (75 k-points, spin-polarised) to 13 s (700 k-points) on 4 vCPUs (AMD EPYC), summing to 61 s.", "r²SCAN+rVV10 single point, 3 runs (10 atoms, spin-polarised, light settings): from 7 s to 14 s (both of those: 144 k-points) on 16 vCPUs (AMD EPYC), summing to 32 s.", "r²SCAN+rVV10 relaxation (5 atoms, 288 k-points, 5 steps): 9 s on 16 vCPUs (AMD EPYC).", "r²SCAN+rVV10 relaxation, 2 runs (5 atoms, 108 k-points, spin-polarised, 5 steps): 13 to 17 s each on 4 vCPUs (AMD EPYC).", "r²SCAN+rVV10 single point with band energies (5 atoms, 320 k-points, bands at 192 k-points): 10 s on 16 vCPUs (Intel Xeon).", "r²SCAN+rVV10 single point with density of states (5 atoms, 144 k-points, 1,152-point k-mesh for the density of states): 15 s on 4 vCPUs (AMD EPYC).", "r²SCAN+rVV10+SOC single point with density of states (5 atoms, 144 k-points, 1,152-point k-mesh for the density of states): 13 s on 16 vCPUs (AMD EPYC).", "Together these used 25 vCPU-minutes."]}}